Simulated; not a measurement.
{"formula": "AcScF6", "space_group": "R-3", "property": "point defect", "of": {"defect": "Sc vacancy"}, "method": {"name": "r²SCAN supercell at one k-point, searched from several starting structures in PBEsol, corrected for its size, and set against HSE06's band edges", "program": "VASP 6.6.1, with our DFT code for the band edges and the permittivity, and pydefect 0.10.1 for the correction", "known_error": "This sort of defect wasn't checked systematically, but donors' levels deeper than 0.1 eV were 0.4 eV from measured ones on average, and anion vacancies' 0.6 eV; formation energies were 0.5 eV off for Schottky and Frenkel pairs, nearly all in halides, and a like calculation of neutral oxygen vacancies was 0.8 eV off."}, "notes": ["Charges from +1 to −3 were calculated, in a supercell of 48 atoms whose images lie 10.6 Å apart. There, at one mean-value k-point, away from Γ, VASP relaxed eight defect structures with PBEsol, and then, with r²SCAN, the best at each charge that the defect held. A relaxation stops, often at its first step in the second functional, once it is predicted to gain under 4 meV more in the first or 8 meV in the second, and that gain is counted. One that runs out of steps may have up to 50 meV left. The size correction (after Kumagai and Oba) uses a static permittivity of 6.7 to 7.2 by axis.", "The band edges are HSE06's, by our DFT code, 9.0 eV apart. Aligned by the mean electrostatic potential, HSE06's valence-band top lies 1.04 eV below r²SCAN's, and its conduction-band bottom 0.19 eV above r²SCAN's, whose gap is 7.80 eV with the supercell's settings. These values leave out spin–orbit coupling, which narrows the ground state's gap by 0.09 eV. Unless it is said below, a deep level stays put while those edges move, so its depth changes by that edge's shift.", "The remaining notes are on the crystal's structure and ground state.", "The gap of a halide in r²SCAN is typically 25 to 35% too narrow, by our tests."], "caution": "Some of these results are doubtful; see the notes after them.", "values": {"stable_charges": null, "transition_levels": null, "formation_energy_with_fermi_level_at_valence_band_top_eV": null, "formation_energy_with_fermi_level_in_mid_gap_eV": null}, "structure": {"cell": {"a": 6.074, "c": 15.434}, "sites": [["Sc", "3a", 0, 0, 0], ["Ac", "3b", 0, 0, 0.5], ["F", "18f", 0.0327, 0.4415, 0.7424]], "relaxed_in": "r²SCAN", "starting_structure": "a calculated one from the Alexandria database"}, "ground_state": {"method": "r²SCAN", "program": "our DFT code", "energy_above_hull_meV_per_atom": 115, "magnetic_order": "none"}, "notes_on_the_results": {"notes": ["The defect's levels aren't settled, since at a charge of −1 a run didn't finish or didn't settle, and at a charge of −3 the whole cell rearranged. Started from the same rearrangement, the perfect supercell gains nothing that matters in PBEsol, so the rearrangement is the defect's own, and reaches too far for this cell.", "These further numbers aren't settled. A state at a charge of −3 isn't counted, since the whole cell rearranged. r²SCAN has only that state, and so no level. The formation energy in mid-gap is then −1.54 eV, under the conditions of growth that favour the defect most."]}, "run_times": {"this_property": ["Our DFT code, r²SCAN single point (8 atoms, 4×4×4 k-mesh): 4 s on 4 vCPUs (AMD EPYC).", "Our DFT code, HSE06 single point with band energies (8 atoms, 3×3×3 k-mesh, bands at 4 k-points): 77 s on 16 vCPUs (Intel Xeon).", "Our DFT code, r²SCAN single point with band energies (8 atoms, 5×5×5 k-mesh, bands at 4 k-points): 10 s on 4 vCPUs (AMD EPYC).", "Our DFT code, r²SCAN DFPT Γ-point phonons, permittivity and Born charges with their ground state (8 atoms, 4×4×4 k-mesh): 92 s on 16 vCPUs (Intel Xeon).", "pydefect, finite-size charge corrections, 4 runs: 1 to 3 s each on 4 vCPUs, summing to 8 s.", "Its runs, timed or not, include those on the perfect crystal, and any on an element, but not those behind its hull of competing phases."]}}